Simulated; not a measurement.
{"formula": "BiMgSe2I", "space_group": "C2/m", "property": "spin–orbit splittings at the band edges", "method": {"name": "r²SCAN with spin–orbit coupling", "program": "dft", "known_error": "In our tests on 11 semiconductors with no atom heavier than tellurium, r²SCAN's split-off energies were typically 5% under the measured ones (in Carrier and Wei, arXiv:cond-mat/0403409), while its gaps are usually too narrow, and its spin splittings have had only one test against measurement (Sakano et al., arXiv:1205.3005)."}, "notes": ["The bands, and so the gap, were made self-consistent with spin–orbit coupling, with no atom moved.", "The crystal has an inversion, which with time reversal keeps every level twofold, so no band's spins are split.", "Coordinates of k are in the reciprocal axes of the conventional cell.", "The remaining notes are on the crystal's structure and ground state.", "Without spin–orbit coupling, the gap in r²SCAN+rVV10 of a compound of Pb, Bi or Po can be far wider than the real one, as it is in PbTe and Bi₂Te₃.", "With spin–orbit coupling a gap in r²SCAN+rVV10 is usually too narrow, so it needn't be nearer the real one than the gap without."], "structure": {"cell": {"a": 13.421, "b": 4.116, "c": 10.134, "beta": 91.46}, "sites": [["Bi", "4i", 0.2901, 0, 0.1898], ["Mg", "2a", 0, 0, 0], ["Mg", "2c", 0, 0, 0.5], ["Se", "4i", 0.0719, 0, 0.756], ["Se", "4i", 0.3629, 0, 0.943], ["I", "4i", 0.3629, 0, 0.5719]], "relaxed_in": "r²SCAN+rVV10", "starting_structure": "a calculated one, made by putting other elements into a structure from the Materials Project or the Crystallography Open Database and relaxing it with the learned potential PET-OMat"}, "values": {"r²SCAN_gap_without_the_coupling_eV": 2.05, "r²SCAN_gap_with_the_coupling_eV": 1.46, "valence_top_at": "near k = (0.13, 0, 0.42)", "conduction_bottom_at": "near k = (0.66, 0, −0.03)", "valence_spin_splitting_meV": 0, "valence_spin_splitting_coefficient_α_eV_Å": 0, "conduction_spin_splitting_meV": 0, "conduction_spin_splitting_coefficient_α_eV_Å": 0}, "ground_state": {"method": "r²SCAN+rVV10", "program": "dft", "energy_above_hull_meV_per_atom": 0, "magnetic_order": "none"}, "notes_on_the_results": {"notes": ["Without the coupling, neither edge is a threefold level that lies clear of the other bands, so no split-off energy is given."]}, "run_times": {"this_property": ["r²SCAN single point, 2 runs (10 atoms): 13 s (40 k-points) and 28 s (144 k-points) on 4 vCPUs (Intel Xeon).", "r²SCAN single point with band energies (10 atoms, 40 k-points, bands at 78 k-points): 5 s on 16 vCPUs (AMD EPYC).", "r²SCAN single point with band energies, 2 runs (10 atoms, 40 k-points): 18 s (bands at 20 k-points) and 24 s (bands at 35 k-points) on 4 vCPUs (Intel Xeon).", "r²SCAN+SOC single point with band energies (10 atoms, 40 k-points, with a search for the band edges over many further k-points): 45 s on 16 vCPUs (Intel Xeon).", "Together these used 19 vCPU-minutes."]}}